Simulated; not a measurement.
{"formula": "MgZrRhZn", "space_group": "F-43m", "property": "optical response and colour of a metal", "method": {"name": "r²SCAN", "program": "dft", "known_error": "In our tests on 21 metals, its reflectance near 633 nm missed the measured one by 4 percentage points in the median, but by 19 to 28 in copper, TiN and AuAl₂, and in an earlier test by 38 in VN."}, "notes": ["The spectrum is that of independent particles, without local fields or spin–orbit coupling. The free electrons' damping isn't calculated, but taken as 0.1 eV. The transitions between bands are smeared by 0.1 eV, and their lifetimes, which would smooth peaks and dips, are left out.", "A reflectance is a flat surface's at normal incidence, and the colour is that of its mirror reflection in daylight. They and ε are means over polarisations. The film is free-standing and has that mean ε, and the sunlight is AM1.5G. The sphere is far smaller than the wavelength, and a value for a range is a mean over photon energy. The dip is the lowest clear local minimum from 390 to 750 nm, and its place is only rough.", "The lowest plasmon is taken as the first energy at which ε₁ rises through zero with an ε₂ under 2, or under 5 if that zero is sharp. The strongest peak of energy loss can lie far higher. Over 8 eV ε₁ often grazes zero, so the plasmon can be many eV wide, and another zero could have counted. Its energy hasn't been tested against measurement."], "structure": {"cell": {"a": 6.458}, "sites": [["Mg", "4a", 0, 0, 0], ["Zr", "4b", 0.5, 0.5, 0.5], ["Rh", "4c", 0.25, 0.25, 0.25], ["Zn", "4d", 0.75, 0.75, 0.75]], "relaxed_in": "r²SCAN", "starting_structure": "a calculated one from the Alexandria database"}, "values": {"unscreened_plasma_energy_of_free_electrons_eV": 4.6, "lowest_plasmon_eV": 13.84, "interband_onset_eV": null, "reflectance_percent": {"450 nm": 55, "550 nm": 49, "633 nm": 44, "650 nm": 43}, "permittivity_at_633_nm": {"ε1": 7.8, "ε2": 15}, "dip_in_reflectance": {"wavelength_nm": 700, "reflectance_percent": 41}, "interband_ε2": {"0.5 eV": 59, "0.75 eV": 27, "1 eV": 25, "1.25 eV": 22, "1.5 eV": 15, "2 eV": 15, "3 eV": 16, "5 eV": 8.8}, "colour_CIELAB": {"L*": 75, "a*": -3, "b*": -6, "C*": 7}, "sunlight_absorbed_by_an_opaque_piece_percent": 44, "daylight_through_a_10_nm_film_percent": 23, "absorption_of_a_small_sphere_in_water_um2_per_um3": {"400 to 700 nm": 13, "700 to 1350 nm": 7.7}, "mean_interband_ε2_from_800_to_2500_nm": 27}, "ground_state": {"method": "r²SCAN", "program": "dft", "energy_above_hull_meV_per_atom": 70, "magnetic_order": "none"}, "notes_on_the_results": {"notes": ["The mean ε₁ first rises through zero at 1.64 eV, but with an ε₂ of 13 that is too damped to count as a plasmon. The lowest zero that is sharp, or has little loss, is the plasmon at 13.84 eV.", "Up to 8 eV, the mean ε₂ of the transitions between bands has local peaks of 22 at 2.5 eV and 15 at 4.5 eV. It is already over 1 at 0.3 eV, the lowest energy that is looked at, so no onset is given. A clear window, in which it stays under 1 just above the plasmon, is looked for only where the plasmon lies under 5 eV.", "Between 0.5 and 5 eV, a small sphere of it in water absorbs with its most prominent peak at 3.56 eV, where its cross-section for each volume is 44 μm² per μm³ and ε is −1.9 + 8.3i. By 5 eV that cross-section has risen further, to 61. The sphere's plasmon needs ε₁ near −3.5 and a small ε₂."]}, "run_times": {"this_property": ["r²SCAN single point with independent-particle optics (4 atoms, 1,024 k-points, 58 bands, k·p interpolation between the k-points): 24 s on 4 vCPUs (AMD EPYC)."]}}